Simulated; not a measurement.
{"formula": "AlVO4", "space_group": "C222_1", "property": "quasiparticle band gap", "method": {"name": "G₀W₀ from r²SCAN with the DFT code's correction for the incomplete basis, without phonons or spin–orbit coupling", "program": "The DFT code, with the basis correction from", "known_error": "In our tests on 28 compounds of Ti, V or Cr, G₀W₀ from r²SCAN with the basis correction and the self-energy's diagonal alone missed 9 measured band gaps by 0.3 eV on average (by 6% in the median) and by 0.9 at worst, and was too wide in 7 and too narrow in 2. It lay from 0.27 eV below to 2.61 eV above the 19 measured optical gaps, which excitons can lower, and differed from them by 32% in the median. Spin–orbit coupling was included in 24 of those tests."}, "notes": ["Excitons absorb light below this gap: by some tens of meV in a covalent semiconductor, by up to several tenths of an eV in an oxide, and by 1 to 4 eV where molecular ions or separate groups, such as NO₂⁻ or VO₄³⁻, hold them.", "Coordinates of k are in the reciprocal axes of the conventional cell."], "caution": "The crystal's structure or ground state is in some doubt; see the notes after the results.", "values": {"band_gap_eV": 6.21, "gap_type": "direct, or nearly so", "valence_top_at": "Γ", "conduction_bottom_at": "Γ", "least_direct_gap_eV": 6.21, "numerical_error_eV": 0.25, "quasiparticle_weight_at_valence_top": 0.75, "quasiparticle_weight_at_conduction_bottom": 0.75, "gap_between_the_same_states_in_r²SCAN_eV": 3.77, "gap_between_the_same_states_with_bare_exchange_eV": 15.9}, "structure": {"cell": {"a": 7.933, "b": 7.932, "c": 7.922}, "sites": [["Al", "4a", 0.2389, 0, 0], ["V", "4b", 0, 0.2611, 0.25], ["O", "8c", 0.1115, 0.1377, 0.1153], ["O", "8c", 0.1344, 0.3848, 0.3618]], "relaxed_in": "r²SCAN", "starting_structure": "a calculated one from the Alexandria database"}, "ground_state": {"method": "r²SCAN", "program": "dft", "energy_above_hull_meV_per_atom": 40, "band_gap_eV": 3.77, "magnetic_order": "none"}, "notes_on_the_results": {"notes": ["Other k-points, in another valley or along a flat band, lie so near an edge in energy that whether the gap is direct is too close to tell. Taken at face value, the valence band is about as high at the zone-boundary point k = (0.5, 0.5, 0.5) as at Γ, and the conduction band is about as high at the zone-boundary point k = (1, 0, 0) as at Γ.", "On 32 k-points, with the screening and the empty bands cut off at 100 eV, G₀W₀'s gap is an unconverged 6.56 eV between the final edge states. Extrapolating the mesh, from 8 and 32 points, changes that by −0.01 eV. The DFT code's own correction for the incomplete basis, taken from two further runs on that finer mesh, one without it and one with it and with the program's own choice of bands and screening cutoff, changes it by −0.34 eV. The numerical error is about ±0.25 eV, mostly from the basis. The basis's share of that error isn't measured for this crystal, but is taken as 40% of the correction, and at least 0.25 eV.", "The compact d levels of V converge very slowly with the basis in GW, so where they form a band edge, the gap rests on the DFT code's correction for that basis, and may be off by a few tenths of an eV. Its accuracy isn't established for V, where the error may be larger.", "As is usual, this G₀W₀ takes only the self-energy's diagonal, and linearises the quasiparticle equation. The weights Z are from the runs without the basis correction.", "The DFT code gives the quasiparticle levels and their correction for the basis, and our own scripts extrapolate them in k-points and interpolate them onto a denser mesh of k-points.", "The remaining notes are on the crystal's structure and ground state.", "The crystal lies 40 meV per atom above another structure of this formula, one from the Materials Project in space group P-1."]}, "run_times": {"this_property": ["G₀W₀@r²SCAN quasiparticle energies with their ground state (12 atoms, 8 k-points, 606 bands, 100 eV screening cutoff): 27 s on 4 vCPUs (AMD EPYC).", "G₀W₀@r²SCAN quasiparticle energies with their ground state (12 atoms, 32 k-points, 606 bands, 100 eV screening cutoff): 38 s on 16 vCPUs (AMD EPYC).", "r²SCAN single point with band energies (12 atoms, 32 k-points, bands at 4 k-points): 7 s on 4 vCPUs (AMD EPYC).", "G₀W₀@r²SCAN quasiparticle energies without the basis correction, with their ground state (12 atoms, 32 k-points, 606 bands, 100 eV screening cutoff): 4.8 min on 4 vCPUs (Intel Xeon).", "G₀W₀@r²SCAN quasiparticle energies with the basis correction, with their ground state (12 atoms, 32 k-points, 362 bands, 100 eV screening cutoff): 5.0 min on 4 vCPUs (Intel Xeon).", "Together these used 52 vCPU-minutes."]}}